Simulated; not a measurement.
{"formula": "C36H26Cl2N2O8", "space_group": "P-1", "property": "orbital make-up of the electronic states", "method": {"name": "r²SCAN+rVV10, with Löwdin's projections of the states", "program": "our DFT code", "known_error": "In our tests on 61 crystals, our DFT code and VASP agreed within 0.05 eV on a centre and 1 point on a share nine times in ten, but another choice of orbitals often changes a share by 10 to 60% of itself, and typically moves a centre by 0.1 eV, or by 0.3 for an early metal's d and 0.7 for a metal's p."}, "notes": ["Our DFT code projects the states on free atoms' orbitals, made orthogonal by Löwdin's method, and our own script averages over energy, so counts and shares are approximate.", "A shell's centre is the mean energy of the middle 80% of its filled states, over all its element's atoms, and its marks are the means around their 10% and 90% points. Its count includes its share of the bonds, so a formally empty shell has one too.", "Energies are from the valence-band top, and states are counted down to −12 eV. A shell may have gaps between its marks, so its centre is a mean and needn't be a level. Weight in a distant band can pull a mark far out, and the centre too.", "The shares of the highest filled and the lowest empty state are means over any states that are degenerate with them. Those within 0.3 eV can differ, since a flatter band nearby can outweigh that state.", "The rest of the states lies in shells that aren't named, such as most elements' outer s, or in no orbital, as between the atoms.", "The remaining notes are on the crystal's structure and ground state.", "In a crystal of molecules, the gap in r²SCAN+rVV10 was typically 35 to 45% narrower than by G₀W₀ in our tests."], "caution": "Some of these results are doubtful; see the notes after them.", "values": {"filled_shells": {"C 2p": {"electrons_per_atom": 2.6, "centre_eV": -5.13, "lower_mark_eV": -9.4, "upper_mark_eV": -1.4}, "H 1s": {"electrons_per_atom": 0.6, "centre_eV": -6.32, "lower_mark_eV": -10.0, "upper_mark_eV": -3.5}, "O 2p": {"electrons_per_atom": 4.7, "centre_eV": -3.55, "lower_mark_eV": -8.0, "upper_mark_eV": -1.0}, "N 2p": {"electrons_per_atom": 3.4, "centre_eV": -6.66, "lower_mark_eV": -10.9, "upper_mark_eV": -2.5}, "Cl 3p": {"electrons_per_atom": 5.1, "centre_eV": -3.31, "lower_mark_eV": -6.6, "upper_mark_eV": -1.4}}, "shares_within_0.3_eV_of_the_valence_band_top_percent": {"C 2p": 91, "N 2p": 6, "Cl 3p": 2, "O 2p": 1, "the rest": 1}, "shares_within_0.3_eV_of_the_conduction_band_bottom_percent": {"C 2p": 84, "N 2p": 12, "O 2p": 1, "the rest": 3}, "shares_of_the_highest_filled_state_percent": {"C 2p": 91, "N 2p": 5, "Cl 3p": 2, "O 2p": 1, "the rest": 1}, "shares_of_the_lowest_empty_state_percent": {"C 2p": 82, "N 2p": 14, "O 2p": 1, "the rest": 3}}, "structure": {"cell": {"a": 7.457, "b": 10.586, "c": 11.125, "alpha": 115.91, "beta": 91.58, "gamma": 110.35}, "sites": [["C", "2i", 0.0539, 0.068, 0.3041], ["C", "2i", -0.0055, 0.8644, 0.7657], ["C", "2i", 0.0508, 0.4351, 0.5761], ["C", "2i", 0.0804, 0.3539, 0.6531], ["C", "2i", 0.1424, 0.6109, 0.4844], ["C", "2i", 0.1382, 0.9541, 0.8875], ["C", "2i", 0.1982, 0.5498, 0.5601], ["C", "2i", 0.1721, 0.1741, 0.8604], ["C", "2i", 0.19, 0.8805, 0.9578], ["C", "2i", 0.2239, 0.1135, 0.9356], ["C", "2i", 0.2822, 0.731, 0.1153], ["C", "2i", 0.3136, 0.956, 0.0806], ["C", "2i", 0.3421, 0.6783, 0.1961], ["C", "2i", 0.3658, 0.8887, 0.1576], ["C", "2i", 0.4155, 0.6178, 0.6171], ["C", "2i", 0.4851, 0.7743, 0.3163], ["C", "2i", 0.5058, 0.9867, 0.2806], ["C", "2i", 0.4334, 0.0696, 0.6419], ["H", "2i", 0.0818, 0.2583, 0.2742], ["H", "2i", 0.0034, 0.1366, 0.688], ["H", "2i", 0.1657, 0.1325, 0.3968], ["H", "2i", 0.1207, 0.756, 0.9054], ["H", "2i", 0.1718, 0.6504, 0.0219], ["H", "2i", 0.255, 0.6986, 0.4716], ["H", "2i", 0.2356, 0.2943, 0.888], ["H", "2i", 0.3617, 0.5489, 0.7544], ["H", "2i", 0.333, 0.1905, 0.03], ["H", "2i", 0.3823, 0.0804, 0.131], ["H", "2i", 0.3213, -0.0087, 0.5491], ["H", "2i", 0.4314, 0.8916, 0.6861], ["H", "2i", 0.5281, 0.7271, 0.3754], ["O", "2i", -0.0364, 0.2168, 0.607], ["O", "2i", 0.2146, 0.427, 0.7599], ["O", "2i", 0.4743, 0.6244, 0.7326], ["O", "2i", 0.5316, 0.6747, 0.5612], ["N", "2i", 0.0366, 0.0834, 0.7431], ["Cl", "2i", 0.2326, 0.4842, 0.1477]], "relaxed_in": "r²SCAN+rVV10", "starting_structure": "a measured one from the Crystallography Open Database"}, "ground_state": {"method": "r²SCAN+rVV10", "program": "our DFT code", "energy_above_hull_meV_per_atom": 240, "magnetic_order": "none"}, "notes_on_the_results": {"notes": ["What a shell has below the lowest energy that is counted, as in the 2s bands of N, O and F, is left out, so its count can be short. That limit may run through a band here, so the marks and centres of H 1s and N 2p may depend on it.", "The remaining notes are on the crystal's structure and ground state.", "The crystal's relaxation moved far from the starting structure.", "Its volume ends 6% smaller than in the measured structure from which it began. The calculation leaves out thermal and zero-point expansion."]}, "run_times": {"this_property": ["Our DFT code, r²SCAN+rVV10 single point with density of states (74 atoms, 36 k-points, 336-point k-mesh for the density of states): 7.7 min on 16 vCPUs (Intel Xeon)."]}}